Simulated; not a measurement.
{"formula": "Fe2RhPd", "space_group": "P4/mmm", "property": "plasma frequency and Fermi velocity", "method": {"name": "r²SCAN", "program": "The DFT code and BoltzTraP2 26.3.1", "known_error": "In our tests on 28 metals, its plasma frequencies missed the measured ones by 13% in the median and were mostly too high, most of all in the magnets Fe and FeSn, at 1.7 and 2.6 times the measured."}, "notes": ["BoltzTraP2 interpolated the bands from 324 irreducible k-points. The sums over the Fermi surface are at 300 K, without spin–orbit coupling. The plasma frequency is Drude's, unscreened. All electrons are taken to have one mean free path λ, which isn't calculated. Correlations that make electrons heavier are left out.", "These are the figures of the magnetic order that is given, and can change much with that order.", "The remaining notes are on the crystal's structure and ground state.", "r²SCAN puts the magnetic metals Cr, Fe and Co too low in energy beside many of their compounds, so one that has been made can seem unstable, most of all where that element is among its competing phases.", "r²SCAN can give a metal moments that are too large, or that the real one lacks, and can choose the wrong order."], "caution": "The crystal's structure or ground state is in some doubt; see the notes after the results.", "structure": {"cell": {"a": 2.829, "c": 6.84}, "sites": [["Fe", "2g", 0, 0, 0.2402], ["Rh", "1c", 0.5, 0.5, 0], ["Pd", "1d", 0.5, 0.5, 0.5]], "relaxed_in": "r²SCAN", "starting_structure": "a calculated one from the Alexandria database"}, "values": {"plasma_frequency_eV": 5.81, "rms_fermi_velocity_1e5_m_per_s": 5.91, "resistivity_times_mean_free_path_1e-16_ohm_m2": 11.2, "lowest_plasma_frequency_eV": 5.77, "highest_plasma_frequency_eV": 5.89, "resistivity_times_mean_free_path_along_best_axis_1e-16_ohm_m2": 10.2, "resistivity_times_mean_free_path_along_worst_axis_1e-16_ohm_m2": 14.0, "spin_polarisation_of_current_percent": 61}, "ground_state": {"method": "r²SCAN", "program": "dft", "energy_above_hull_meV_per_atom": 63, "magnetic_order": "ferromagnetic", "kind_of_order_is_decided_in_this_method": false}, "notes_on_the_results": {"notes": ["The plasma frequency is 5.77 eV in the ab plane and 5.89 along c, with a root mean square of 5.81.", "The resistivity times λ is 10.2 × 10⁻¹⁶ Ω m² in the ab plane and 14.0 along c, with a harmonic mean of 11.2.", "The mean plasma frequency is 5.21 eV for the majority spin and 2.57 eV for the minority spin, which add in squares. In these sums the two spins have 0.11 and 0.40 states per eV and atom, with root-mean-square velocities of 11.4 and 2.95 × 10⁵ m/s. With one relaxation time, the current's spin polarisation is 61%, in favour of the majority spin.", "The remaining notes are on the crystal's structure and ground state.", "The magnetic order is undecided, since the lowest states are too close to rank with confidence.", "The ground state leaves out spin–orbit coupling, which is strong on Rh, and can change or remove the moments, and with them the order and any gap."]}, "run_times": {"this_property": ["r²SCAN single point with band energies, 3 runs (4 atoms, 3,888 k-points, spin-polarised): from 10 s (bands at 135 k-points) to 15 s (bands at 324 k-points) on 16 vCPUs (AMD EPYC), summing to 39 s.", "BoltzTraP2, band interpolation and Boltzmann transport, 2 runs (4 atoms, 11 bands): 15 s (135 irreducible k-points) and 20 s (324 irreducible k-points) on 4 vCPUs (AMD EPYC).", "Together these used 13 vCPU-minutes."]}}